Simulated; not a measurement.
{"formula": "La6Ni2Ga", "space_group": "Immm", "property": "electric field gradients and quadrupole couplings", "method": {"name": "r²SCAN", "program": "our DFT code", "known_error": "In our tests on 74 crystals, 83 quadrupole couplings of various elements lay typically 10% from the measured ones, and within 25% four times in five, though small ones can be far off."}, "notes": ["The gradients are for atoms at rest. Vzz is the tensor's principal value of largest size. A coupling is the size of eQVzz/h, for the isotope's tabulated quadrupole moment Q (Stone, IAEA, INDC(NDS)-0833, 2021). A site's number counts its element's sites in the structure's order."], "caution": "Some of these results are doubtful; see the notes after them.", "structure": {"cell": {"a": 9.412, "b": 10.406, "c": 10.544}, "sites": [["La", "8l", 0, 0.3073, 0.2284], ["La", "8m", 0.1867, 0, 0.1608], ["La", "8n", 0.2961, 0.3326, 0], ["Ni", "4g", 0, 0.213, 0], ["Ni", "4i", 0, 0, 0.3621], ["Ga", "2b", 0, 0.5, 0.5], ["Ga", "2d", 0.5, 0, 0.5]], "relaxed_in": "r²SCAN", "starting_structure": "a calculated one from the Alexandria database"}, "values": {"sites": {"La1": {"Vzz_1e21_V_per_m2": -10.9, "asymmetry": 0.58, "isotope": "139La", "quadrupole_coupling_size_MHz": 54.1, "highest_NQR_line_MHz": 11.2}, "La2": {"Vzz_1e21_V_per_m2": 4.73, "asymmetry": 0.66, "isotope": "139La", "quadrupole_coupling_size_MHz": 23.5, "highest_NQR_line_MHz": 4.81}, "La3": {"Vzz_1e21_V_per_m2": -9.26, "asymmetry": 0.27, "isotope": "139La", "quadrupole_coupling_size_MHz": 46.1, "highest_NQR_line_MHz": 9.81}, "Ni1": {"Vzz_1e21_V_per_m2": 12.1, "asymmetry": 0.25, "isotope": "61Ni", "quadrupole_coupling_size_MHz": 47.6, "highest_NQR_line_MHz": 24.0}, "Ni2": {"Vzz_1e21_V_per_m2": -7.25, "asymmetry": 0.48, "isotope": "61Ni", "quadrupole_coupling_size_MHz": 28.4, "highest_NQR_line_MHz": 14.7}, "Ga1": {"Vzz_1e21_V_per_m2": 3.12, "asymmetry": 0.1, "Vzz_axis": "along b", "isotope": "69Ga", "quadrupole_coupling_size_MHz": 12.9, "highest_NQR_line_MHz": 6.47}, "Ga2": {"Vzz_1e21_V_per_m2": 1.77, "asymmetry": 0.41, "Vzz_axis": "along c", "isotope": "69Ga", "quadrupole_coupling_size_MHz": 7.3, "highest_NQR_line_MHz": 3.75}}}, "ground_state": {"method": "r²SCAN", "program": "our DFT code", "energy_above_hull_meV_per_atom": 15, "magnetic_order": "none"}, "notes_on_the_results": {"notes": ["By Löwdin's projections, Ga1's p orbital along the axis of Vzz holds 0.83 electrons, and the two across it 0.81 each on average; Ga2's p orbital along the axis of Vzz holds 0.76 electrons, and the two across it 0.77 each on average. These counts move charge from anions to cations, so they compare only between sites with like neighbours, and to about 0.03 electron. In our tests an imbalance of under 0.2 electron followed the gradient poorly.", "The gradient at Ni1 and Ni2 is less sure than the known error says. In our repeats of gradients over 0.3 × 10²¹ V/m² that passed our other checks, our DFT code's and VASP's sizes differed by over a quarter at 17 of 48 sites of Ni and 12 of 44 of Ir, against 4% of all others.", "At La1, La2, La3, Ni1 and Ni2, a coarser mesh of k-points may change the gradient by up to a quarter, or by 0.04 × 10²¹ V/m² where it is small."]}, "run_times": {"this_property": ["Our DFT code, r²SCAN single point with electric field gradients, 2 runs (18 atoms): 29 s (192 k-points) and 56 s (360 k-points) on 16 vCPUs (AMD EPYC).", "Our DFT code, r²SCAN single point (18 atoms, 192 k-points): 39 s on 16 vCPUs (AMD EPYC).", "Together these used 33 vCPU-minutes."]}}